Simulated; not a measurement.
{"formula": "Cr4RhIr7", "space_group": "P-1", "property": "relaxed structure and formation energy", "method": {"name": "r²SCAN", "program": "dft", "known_error": "On magnetic metals in our tests, it missed measured formation enthalpies by 0.08 eV per atom and volumes by 2% on average. Its competing phases and elements may have used any of our builds. Put on one zero, their energies agreed within 0.13 meV per atom in nine of ten, but about one magnetic run in fifty ended in another state."}, "notes": ["A learned potential took the relaxation's first steps, and DFT finished it. No distortion of lower symmetry was looked for, except any that an order of spins or orbitals brings, so the crystal may be unstable against one.", "The values with spin–orbit coupling rest on a further run, with no atom moved and the spins started along c. All the others leave it out.", "The hull is built from a list of measured and predicted phases of these elements, in the same method. Most of those were relaxed by a learned potential and then loosely by DFT, which in a few left the potential's cell as it was.", "In our tests the cohesive energies of 22 transition metals missed by 0.4 eV per atom on average, and a compound carries its elements' errors in proportion.", "The states at the Fermi level are averaged over about 0.1 eV.", "A label such as Cr1 counts that element's sites, in the structure's order.", "The formation energy is relative to antiferromagnetic bcc Cr, fcc Rh and fcc Ir.", "Our list of phases has no other structure of this formula, so none was compared.", "r²SCAN puts the magnetic metals Cr, Fe and Co too low in energy beside many of their compounds, so one that has been made can seem unstable, most of all where that element is among its competing phases. In our tests, the formation energies of CoSb, Co₂P, Zr₂Co, HfCo₂, FeGe, FeSi and Cr₃Si lay about 0.1 to 0.2 eV per atom above measured ones, but those of Pt's alloys with Cr or Fe (CrPt₃, FePt, FePt₃ and Fe₃Pt) lay about as far below.", "r²SCAN can give a metal moments that are too large, or that the real one lacks, and can choose the wrong order.", "r²SCAN's large moments on Cr made several metals' volumes over 5% too large in our tests."], "caution": "Some of these results are doubtful; see the notes after them.", "structure": {"cell": {"a": 4.699, "b": 5.376, "c": 7.207, "alpha": 68.73, "beta": 77.63, "gamma": 90.2}, "sites": [["Cr", "2i", 0.2207, 0.3408, 0.3342], ["Cr", "2i", 0.2708, 0.9177, 0.6688], ["Rh", "1a", 0, 0, 0], ["Ir", "1c", 0, 0.5, 0], ["Ir", "2i", 0.2221, 0.8352, 0.341], ["Ir", "2i", 0.2815, 0.4183, 0.6632], ["Ir", "2i", 0.4949, 0.248, 0.0062]], "relaxed_in": "r²SCAN", "before_relaxation": {"source": "a calculated one from the Alexandria database", "space_group": "P-1", "cell": {"a": 4.678, "b": 5.397, "c": 7.159, "alpha": 68.25, "beta": 77.44, "gamma": 89.83}, "sites": [["Cr", "2i", 0.2235, 0.3346, 0.3396], ["Cr", "2i", 0.2866, 0.9313, 0.656], ["Rh", "1a", 0, 0, 0], ["Ir", "1c", 0, 0.5, 0], ["Ir", "2i", 0.2145, 0.8398, 0.3477], ["Ir", "2i", 0.2806, 0.4215, 0.6611], ["Ir", "2i", 0.4982, 0.25, 0.0124]]}}, "values": {"formation_energy_eV_per_atom": -0.16, "energy_above_hull_meV_per_atom": 79, "cohesive_energy_eV_per_atom": 5.93, "band_gap_eV": 0.0, "states_at_fermi_level_per_eV_per_atom": 0.77, "unenhanced_sommerfeld_coefficient_mJ_per_K2_per_mol_of_atoms": 1.82, "density_g_per_cm3": 16.66, "volume_Å3_per_atom": 13.76, "magnetic_order": "ferrimagnetic", "kind_of_order_is_decided_in_this_method": false, "net_moment_μB_per_formula_unit": 0.86, "formation_energy_with_spin_orbit_eV_per_atom": -0.164, "band_gap_with_spin_orbit_eV": 0.0, "states_at_fermi_level_with_spin_orbit_per_eV_per_atom": 0.79, "dimensions_of_bonding": 3, "is_polar": false, "nearest_neighbours_Å": {"Cr–Ir": 2.61, "Cr–Rh": 2.64}, "neighbours": {"Cr1": "9 Ir at 2.62 to 2.71 Å and 3 Cr (2 at 2.70 and 1 at 2.77 Å) [anticuboctahedron]", "Cr2": "7 Ir at 2.61 to 2.70 Å, 1 Rh at 2.64 Å and 4 Cr (2 at 2.70, 1 at 2.74 and 1 at 2.77 Å) [anticuboctahedron]", "Rh": "2 Cr at 2.64 Å and 10 Ir (4 at 2.69, 2 at 2.71 and 4 at 2.73 Å) [cuboctahedron]", "Ir1": "4 Cr (2 at 2.67 and 2 at 2.68 Å), 2 Rh at 2.69 Å and 6 Ir (2 at 2.69, 2 at 2.70 and 2 at 2.71 Å) [cuboctahedron]", "Ir2": "6 Cr at 2.61 to 2.70 Å, 5 Ir at 2.65 to 2.76 Å and 1 Rh at 2.73 Å [anticuboctahedron]", "Ir3": "5 Cr (1 at 2.62, 2 at 2.68 and 2 at 2.70 Å), 6 Ir at 2.63 to 2.74 Å and 1 Rh at 2.71 Å [anticuboctahedron]", "Ir4": "3 Cr (2 at 2.66 and 1 at 2.71 Å), 7 Ir at 2.68 to 2.76 Å and 2 Rh at 2.69 and 2.73 Å [cuboctahedron]"}, "lowest_mixture_of_other_formulas": [{"formula": "CrIr3", "space_group": "Pm-3m", "share_of_atoms": 0.556, "formation_energy_eV_per_atom": -0.249, "structure_is_from": "the Materials Project"}, {"formula": "CrIr", "space_group": "Pmma", "share_of_atoms": 0.333, "formation_energy_eV_per_atom": -0.249, "structure_is_by_analogy": true}, {"formula": "CrRh3", "space_group": "Pm-3m", "share_of_atoms": 0.111, "formation_energy_eV_per_atom": -0.155, "structure_is_from": "the Materials Project"}], "energy_above_that_mixture_meV_per_atom": 79}, "notes_on_the_results": {"notes": ["The magnetic order is undecided, since the lowest states are too close to rank with confidence."]}, "run_times": {"relaxation_and_ground_state": ["The learned potential PET-OMat, first guess at the structure, which DFT may not use (12 atoms): 14 s on 4 vCPUs (Intel Xeon).", "r²SCAN single point, with its SCF unconverged (12 atoms, 72 k-points, spin-polarised): 2.7 min on 4 vCPUs (AMD EPYC).", "r²SCAN single point (12 atoms, 72 k-points, spin-polarised): 2.1 min on 16 vCPUs (AMD EPYC).", "r²SCAN relaxation, 4 runs: from 18 s (12 atoms, 240 k-points, 7 steps) to 2.2 min (24 atoms, 120 k-points, spin-polarised, 6 steps) on 16 vCPUs (AMD EPYC), summing to 4.1 min.", "r²SCAN single point, 43 runs: from 10 s (12 atoms, 240 k-points, light settings) to 3.0 min (24 atoms, 336 k-points, spin-polarised) on 16 vCPUs, summing to 25 min.", "r²SCAN single point with band energies, 2 runs (12 atoms, 672 k-points, bands at 341 k-points, spin-polarised): 67 to 72 s each on 16 vCPUs (AMD EPYC).", "r²SCAN single point with density of states (12 atoms, 120 k-points, 960-point k-mesh for the density of states, spin-polarised): 28 s on 16 vCPUs (AMD EPYC).", "r²SCAN+SOC single point with density of states (12 atoms, 120 k-points, 960-point k-mesh for the density of states): 2.4 min on 16 vCPUs (AMD EPYC).", "Together these used 10 vCPU-hours."]}}